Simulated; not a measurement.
{"formula": "CoSbAs", "space_group": "Pmn2_1", "property": "band gap", "method": {"name": "HSE06, without phonons or spin–orbit coupling, but for the values that name the coupling", "program": "dft", "known_error": "In our tests HSE06 closed several narrow gaps, of up to 0.3 eV, and an optical one of 0.75 eV. A zero can also be false where the real crystal has a lower symmetry."}, "notes": ["The remaining notes are on the crystal's structure and ground state.", "r²SCAN puts the magnetic metals Cr, Fe and Co too low in energy beside many of their compounds, so one that has been made can seem unstable, most of all where that element is among its competing phases."], "structure": {"cell": {"a": 3.266, "b": 5.307, "c": 6.129}, "sites": [["Co", "2a", 0, 0.2246, 0], ["Sb", "2a", 0, 0.4382, 0.3675], ["As", "2a", 0, 0.0484, 0.6437]], "relaxed_in": "r²SCAN", "starting_structure": "a calculated one from the Alexandria database"}, "values": {"band_gap_eV": 0.0, "band_gap_with_spin_orbit_eV": 0.0}, "ground_state": {"method": "r²SCAN", "program": "dft", "energy_above_hull_meV_per_atom": 63, "band_gap_eV": 0.0, "band_gap_with_spin_orbit_eV": 0.0, "magnetic_order": "none"}, "notes_on_the_results": {"notes": ["When HSE06 is made self-consistent with spin–orbit coupling, there is still no gap.", "The remaining notes are on the crystal's structure and ground state.", "The crystal lies 63 meV per atom above another structure of this formula, one built by analogy with a form of RhSbAs, in space group P2_1/c."]}, "run_times": {"this_property": ["HSE06 single point with band energies (6 atoms, 160 k-points, bands at 12 k-points): 18 s on 16 vCPUs (AMD EPYC).", "r²SCAN+SOC single point with band energies (6 atoms, 240 k-points, with a search for the band edges over many further k-points): 16 s on 16 vCPUs (AMD EPYC).", "HSE06+SOC single point with band energies (6 atoms, 160 k-points, bands at 3 k-points): 2.6 min on 16 vCPUs (AMD EPYC).", "Together these used 50 vCPU-minutes."]}}